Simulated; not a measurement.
{"step": "cyclo[C(CHCH2)CHCHCHCHCH]* + O* → cyclo[C(CHCH)CHCHCHCHCH]* + OH*", "face": "Ru(10-11)", "about": "Part of a network of reactions for the thermal atomic layer deposition of Ru on itself. The slab was cut from the crystal at rev-vdW-DF2's lattice (a = 2.711, c = 4.276 Å), and is 6.5 Å thick, with its lowest 50% of atoms held. In rev-vdW-DF2 its surface energy is 10% above that of the lowest face that was tried, (0001). In rev-vdW-DF2's tests of this slab with Cl, CO and an adatom, a finer k-mesh than the energies' moved an energy of adsorption by up to 0.02 eV (1.0%), a wider cell (where the site was the same) by 0.008 eV (0.4%), and more held layers by 0.09 eV (4.8%), where the percentages are of those energies' mean size.", "method": "Plane-wave PAW DFT in our DFT code. rev-vdW-DF2 made the structures and vibrations, from starts that learned potentials proposed, and r²SCAN+rVV10, optB88-vdW and RPBE are single points on those structures. optB88-vdW is close kin to rev-vdW-DF2, so their agreement shows little, and RPBE has no dispersion, so it binds large fragments too weakly. A star marks what is adsorbed. Each fragment is alone in its cell on a clean face, where a film that grows is crowded and rough. Energies are electronic, with no zero-point energy unless they say so. The slab is Ru56, with its lowest 28 atoms held, in a cell of 0.93 nm² by 22.5 Å, with a dipole correction. Its k-mesh is 2×2 shifted for structures and 3×3 for energies, which are extrapolated from a Gaussian smearing of 0.2 eV. Each energy had a search for lower electronic states. rev-vdW-DF2's also tested for a magnet, and the other methods have spin only where it found one. Wavenumbers are with the slab held still, so by the reduced mass the stretch of a bond to one of its atoms is too low, by up to about half where that atom is much the lighter. Reactants and products are each at their lowest found, and apart, from runs that aren't among those timed here. Atoms count as bonded within 1.22 times the sum of their covalent radii plus 0.1 Å, and hollows of different stacking aren't told apart.", "search": "The learned potential PET-MAD began 18 scans and 40 guesses with the bonds half made, and refined the lowest, which it also tried at 24 other places. Another learned potential climbed from 32 copies of the lowest tops. DFT tried 3 of the lowest paths, and a lower one may exist. Moves between sites and conformers are taken to be faster than the step. One calculator jumped between all these structures, which is the likely cause of any warning on its trajectory's energy.", "known_errors": ["Against 15 barriers of small molecules on Ru, Rh, Ir and NiAl, derived from measurements (three are those of functionals that match molecular beams, one of them RPBE), the mean absolute error was 0.41 eV (46% of the mean size) in rev-vdW-DF2, 0.50 (55%) in r²SCAN+rVV10, 0.35 (39%) in optB88-vdW and 0.16 (18%) in RPBE. On average rev-vdW-DF2 put the 7 from the gas 0.56 eV (77%) too low, the 5 splittings on the surface 0.29 eV (31%) too low and the 3 recombinations 0.28 eV (22%) too high. In rev-vdW-DF2, 29 differences between them of over 0.2 eV (0.87 on average) were 58% off, and 86% had the right sign. So rev-vdW-DF2 missed our pass mark (0.2 eV and 25%, with differences under 50% off and 85% right in sign). RPBE met it. Trends between faces are barely tested. No measured case had a halogen, a precursor or a large ligand, or was on Mo or a silicide.", "A random 162 steps were searched again on PET-MAD alone, about three times as hard and from another seed. In rev-vdW-DF2 its top was over 0.1 eV lower (about 14% of a typical barrier) in 24, and that much higher in 11. Only 10 of the lower ones were converged saddles that lead to the products, and those were at most 0.5 eV lower.", "As a test of the program alone, VASP made r²SCAN+rVV10 single points on the same structures for 1099 steps of smaller fragments without spin. Its barriers differed from our DFT code's by a mean 0.004 eV (0.6% of their mean size), and by at most 0.03."], "outcome": "The top is a saddle that was converged on DFT's forces, with a negative curvature along its mode. DFT relaxations from its two sides gave the structures before and after it. Those could stop at 0.05 eV/Å, so either may be a shelf and no true minimum.", "top_above_the_reactants_eV": {"rev-vdW-DF2": 1.41, "r²SCAN+rVV10": 1.49, "optB88-vdW": 1.47, "RPBE": 1.5, "range": "0.09 eV, 6% of their mean size (0.08 eV without RPBE)"}, "reaction_energy_eV": {"rev-vdW-DF2": 0.38, "r²SCAN+rVV10": 0.34, "optB88-vdW": 0.39, "RPBE": 0.44, "range": "0.10 eV, 26% of their mean size (0.05 eV without RPBE)", "signs": "agree"}, "rates": {"about": "By transition-state theory, at kT/h over the highest in free energy of the top and the two sides, with no tunnelling, diffusion or count of equivalent paths. Where two fragments meet, a constant is per site, and is to be multiplied by both coverages. The adsorbate's atoms vibrate harmonically on a rigid slab, with imaginary modes and those under 50 cm⁻¹ raised to that, which understates the entropy of what is loosely bound.", "°C": [200, 300, 400], "forward": {"rev-vdW-DF2_zero_point_change_to_the_top_eV": -0.14, "rev-vdW-DF2_prefactor_over_the_top_at_300_°C_per_s": "1.0e+13", "log10_rate_constant_per_s": {"rev-vdW-DF2": [-0.6, 1.8, 3.5], "r²SCAN+rVV10": [-1.4, 1.2, 3.0], "optB88-vdW": [-1.2, 1.3, 3.1], "RPBE": [-1.6, 1.0, 2.9], "range": [1.0, 0.8, 0.6], "range_without_RPBE": [0.8, 0.6, 0.5]}}, "backward": {"rev-vdW-DF2_zero_point_change_to_the_top_eV": -0.12, "rev-vdW-DF2_prefactor_over_the_top_at_300_°C_per_s": "5.5e+12", "log10_rate_constant_per_s": {"rev-vdW-DF2": [2.9, 4.7, 5.9], "r²SCAN+rVV10": [1.7, 3.7, 5.0], "optB88-vdW": [2.5, 4.3, 5.6], "RPBE": [2.7, 4.5, 5.7], "range": [1.2, 1.0, 0.9], "range_without_RPBE": [1.2, 1.0, 0.9]}}}, "in_rev-vdW-DF2": {"apart": {"cyclo[C(CHCH2)CHCHCHCHCH]*": "C to 2 Ru (×2); C to 1 Ru (×5)", "O*": "O to 3 Ru", "cyclo[C(CHCH)CHCHCHCHCH]*": "C to 2 Ru; C to 1 Ru (×7)", "OH*": "O to 3 Ru"}, "along_the_path": {"before": {"eV_against_the_top_on_the_structures_mesh": -1.37, "parting_C1–H3_Å": 1.1, "forming_H3–O17_Å": 2.56, "bonded": "C to 1 Ru (×6); C to 2 Ru; O to 3 Ru"}, "top": {"eV_against_the_top_on_the_structures_mesh": 0.0, "parting_C1–H3_Å": 1.6, "forming_H3–O17_Å": 1.3, "bonded": "C to 2 Ru; H to 1 Ru; C to 1 Ru (×7); O to 3 Ru"}, "after": {"eV_against_the_top_on_the_structures_mesh": -0.72, "parting_C1–H3_Å": 2.89, "forming_H3–O17_Å": 0.98, "bonded": "C to 2 Ru; C to 1 Ru (×7); O to 2 Ru"}}, "at_the_top": {"bonds_to_the_slab_Å": {"C1–Ru(s)": [2.15, 2.23], "H3–Ru(s)": [1.85], "C4–Ru(s)": [2.16], "C6–Ru(s)": [2.52], "C7–Ru(s)": [2.23], "C9–Ru(s)": [2.14], "C11–Ru(s)": [2.35], "C13–Ru(s)": [2.24], "C15–Ru(s)": [2.18], "O17–Ru(s)": [2.11, 2.14, 2.14]}, "own_bonds_Å": {"C1–C4": 1.43, "C4–C6": 1.46, "C6–C7": 1.44, "C7–C9": 1.46, "C9–C11": 1.45, "C11–C13": 1.43, "C6–C15": 1.46, "C13–C15": 1.46}, "bader_charge_e": -1.38, "bader_charges_e": {"C1": -0.38, "C4": -0.11, "C6": -0.06, "C7": -0.11, "C9": -0.12, "C11": -0.11, "C13": -0.11, "C15": -0.11, "O17": -0.93}, "work_function_eV": {"clean": 5.2, "with_it": 4.21}, "d_band_centre_of_the_bonded_atoms_when_clean_eV": -1.38, "largest_move_of_a_slab_atom_Å": 0.16, "wavenumbers_cm-1": "1621i 76 100 169 250 265 278 296 322 360 419 442 453 463 481 496 556 586 607 726 748 759 771 810 822 850 860 897 953 957 1004 1058 1099 1116 1156 1203 1251 1319 1323 1360 1370 1402 1424 1447 2996 3013 3016 3016 3054 3059 3084", "structure_Å": "C1 0.00 0.00 1.74; H2 0.99 0.09 2.21; H3 -0.73 1.42 1.81; C4 -0.76 -1.15 2.15; H5 -0.29 -1.87 2.83; C6 -2.19 -1.31 1.94; C7 -3.07 -0.18 1.93; H8 -2.67 0.76 2.32; C9 -4.51 -0.37 2.08; H10 -5.06 0.41 2.62; C11 -5.04 -1.72 2.16; H12 -6.03 -1.85 2.61; C13 -4.17 -2.86 2.09; H14 -4.51 -3.80 2.53; C15 -2.73 -2.67 1.94; H16 -2.09 -3.44 2.38; O17 -1.24 2.56 1.42; Ru(s) -0.21 -1.49 0.09; Ru(s) -0.29 1.25 0.02; Ru(s) -2.60 -0.14 -0.25; Ru(s) -5.23 -0.10 0.08; Ru(s) -5.23 -2.87 0.11; Ru(s) -2.57 -2.87 -0.23; Ru(s) -2.53 2.58 -0.24; Ru(s) -0.32 3.91 0.04"}}, "run_times": ["a search for a fragment's poses with the learned potential PET-MAD (72 atoms): 455 s on 16 vCPUs (AMD EPYC).", "a search for a step's saddles with the learned potential PET-MAD (73 atoms): 967 s on 16 vCPUs (AMD EPYC).", "rev-vdW-DF2 search for a saddle and its ends in our DFT code, with the learned potential PET-MAD choosing the steps (73 atoms): 968 s on 16 vCPUs (AMD EPYC).", "rev-vdW-DF2 relaxation of a slab in our DFT code (56 atoms): 27 s on 16 vCPUs (AMD EPYC).", "rev-vdW-DF2 single point on a slab in our DFT code, with a search for lower electronic states, 3 runs (56 to 73 atoms): 19 to 265 s each on 16 vCPUs (AMD EPYC).", "r²SCAN+rVV10 single point on a slab in our DFT code, with a search for lower electronic states, 2 runs (56 to 73 atoms): 134 to 198 s each on 16 vCPUs (AMD EPYC, Intel Xeon).", "optB88-vdW single point on a slab in our DFT code, with a search for lower electronic states, 2 runs (56 to 73 atoms): 39 to 45 s each on 16 vCPUs (AMD EPYC).", "RPBE single point on a slab in our DFT code, with a search for lower electronic states, 2 runs (56 to 73 atoms): 39 to 65 s each on 16 vCPUs (Intel Xeon).", "searches for saddles and their ends with a learned potential, and not DFT (73 atoms): 21 s on one shared H100.", "rev-vdW-DF2 force constants of an adsorbate by finite differences in our DFT code, 3 runs (73 atoms): 453 to 717 s each on 16 vCPUs (AMD EPYC, Intel Xeon)."]}